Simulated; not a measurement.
{"formula": "FeRu3Ga2", "space_group": "P4/mmm", "property": "Bader charges", "method": {"name": "r²SCAN, with Bader's analysis of the density", "program": "our DFT code", "known_error": "In our tests on over 100 crystals, our DFT code's and VASP's mean charges of an element differed by 0.01 e in the median, and by about 0.3 e at most, in perchlorates, where our DFT code's match a calculation with all the electrons."}, "notes": ["A Bader charge is not an oxidation state: in a salt it's usually smaller, and in an alloy it also counts how the atoms share the space.", "Our own script averages the atoms' charges, and gives any maximum of the density on a bond between two like atoms of a non-metal or metalloid to those atoms.", "Electrons between the atoms, as in an electride, count as an atom's unless the density has a maximum there.", "The remaining notes are on the crystal's structure and ground state.", "r²SCAN puts the magnetic metals Cr, Fe and Co too low in energy beside many of their compounds, so one that has been made can seem unstable, most of all where that element is among its competing phases.", "r²SCAN can give a metal moments that are too large, or that the real one lacks, and can choose the wrong order."], "structure": {"cell": {"a": 2.985, "c": 8.945}, "sites": [["Fe", "1a", 0, 0, 0], ["Ru", "1d", 0.5, 0.5, 0.5], ["Ru", "2h", 0.5, 0.5, 0.163], ["Ga", "2g", 0, 0, 0.3333]], "relaxed_in": "r²SCAN", "starting_structure": "a calculated one from the Alexandria database"}, "values": {"mean_charges_e": {"Fe": 0.58, "Ru": -0.55, "Ga": 0.53}, "mean_basin_volumes_Å3": {"Fe": 10.0, "Ru": 16.0, "Ga": 10.8}}, "ground_state": {"method": "r²SCAN", "program": "our DFT code", "energy_above_hull_meV_per_atom": 34, "magnetic_order": "antiferromagnetic"}, "run_times": {"this_property": ["Our DFT code, r²SCAN single point with Bader charges (24 atoms, 300 k-points, spin-polarised): 34 s on 16 vCPUs (AMD EPYC)."]}}